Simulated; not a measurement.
{"series": "Rh adatoms at steps of Ru", "what_changes": "the step", "about": "These values are gathered from the members' own records, and the series may have further members that aren't given here. A pair of members is compared in the methods that have both. The methods disagree on it if two put it in opposite orders, each by more than any stated margin, and it's otherwise too close to tell if one is within that margin. Signs are counted likewise. A percentage is null where the mean size is within the margin. Agreement between methods doesn't show that they're right.", "quantities": [{"quantity": "barrier for hopping along the step's foot, in eV", "methods_and_checks": ["Plane-wave PAW in the DFT code. Sites and paths were searched on a learned potential that was corrected to each member's first method, and were converged in every semilocal one, while any hybrid's values are single points. The steps lie only four to six rows apart, and wider terraces weren't tried. That, the slab's thinness and its k-mesh can each move a small value by a large part of itself. A barrier for hopping is the highest saddle on the lowest route that was found from the adatom's lowest site to a copy of it, less that site's energy. Against 5 measured barriers along steps, r²SCAN+rVV10's median error is 35% (0.27 eV), and against 10 measured Ehrlich–Schwoebel barriers it is 0.15 eV (120% of their mean size), with 0.68 eV the worst. PBEsol's are 39% and 136%, and RPBE's 30% and 98%. Always guessing the median measured value would err by 18% and 0.05 eV (44%), so both miss our marks. It was noticed afterwards that one measured descent probably counts from a trap at the step's brink. Counted so, r²SCAN+rVV10's median error falls to 0.10 eV (85%), which still misses. Real steps have kinks, at which descent can be easier."], "members": [{"member": "a B step (with a triangular microfacet) of Ru(0001)", "note": "Its own record lists a doubt.", "PBEsol": 0.584, "r²SCAN+rVV10": 0.55, "RPBE": 0.495}, {"member": "an A step (with a square microfacet) of Ru(0001)", "note": "Its own record lists a doubt.", "PBEsol": 0.969, "r²SCAN+rVV10": 0.949, "RPBE": 0.83}], "agreement": {"margin": 0.02, "all methods": {"on_each_member's_sign": {"agree": 2, "disagree": 0}, "on_each_pair's_order": {"agree": 1, "disagree": 0}}, "r²SCAN+rVV10 against PBEsol": {"on_each_member's_sign": {"agree": 2, "disagree": 0}, "on_each_pair's_order": {"agree": 1, "disagree": 0}, "mean_difference": -0.027, "mean_absolute_difference_as_percent_of_the_mean_size": 3.5, "mean_absolute_difference_in_changes_between_members_as_percent_of_their_mean_size": 3.6}, "RPBE against PBEsol": {"on_each_member's_sign": {"agree": 2, "disagree": 0}, "on_each_pair's_order": {"agree": 1, "disagree": 0}, "mean_difference": -0.114, "mean_absolute_difference_as_percent_of_the_mean_size": 14.7, "mean_absolute_difference_in_changes_between_members_as_percent_of_their_mean_size": 13.0}}}, {"quantity": "Ehrlich–Schwoebel barrier, by a hop, in eV", "methods_and_checks": ["Plane-wave PAW in the DFT code. Sites and paths were searched on a learned potential that was corrected to each member's first method, and were converged in every semilocal one, while any hybrid's values are single points. The steps lie only four to six rows apart, and wider terraces weren't tried. That, the slab's thinness and its k-mesh can each move a small value by a large part of itself. An Ehrlich–Schwoebel barrier is the descent's saddle less that of the terrace's hop. Against 5 measured barriers along steps, r²SCAN+rVV10's median error is 35% (0.27 eV), and against 10 measured Ehrlich–Schwoebel barriers it is 0.15 eV (120% of their mean size), with 0.68 eV the worst. PBEsol's are 39% and 136%, and RPBE's 30% and 98%. Always guessing the median measured value would err by 18% and 0.05 eV (44%), so both miss our marks. It was noticed afterwards that one measured descent probably counts from a trap at the step's brink. Counted so, r²SCAN+rVV10's median error falls to 0.10 eV (85%), which still misses. Real steps have kinks, at which descent can be easier."], "members": [{"member": "a B step (with a triangular microfacet) of Ru(0001)", "note": "Its own record lists a doubt.", "PBEsol": 0.204, "r²SCAN+rVV10": 0.207, "RPBE": 0.115}, {"member": "an A step (with a square microfacet) of Ru(0001)", "note": "Its own record lists a doubt.", "PBEsol": 0.44, "r²SCAN+rVV10": 0.453, "RPBE": 0.327}], "agreement": {"margin": 0.02, "all methods": {"on_each_member's_sign": {"agree": 2, "disagree": 0}, "on_each_pair's_order": {"agree": 1, "disagree": 0}}, "r²SCAN+rVV10 against PBEsol": {"on_each_member's_sign": {"agree": 2, "disagree": 0}, "on_each_pair's_order": {"agree": 1, "disagree": 0}, "mean_difference": 0.008, "mean_absolute_difference_as_percent_of_the_mean_size": 2.5, "mean_absolute_difference_in_changes_between_members_as_percent_of_their_mean_size": 4.2}, "RPBE against PBEsol": {"on_each_member's_sign": {"agree": 2, "disagree": 0}, "on_each_pair's_order": {"agree": 1, "disagree": 0}, "mean_difference": -0.101, "mean_absolute_difference_as_percent_of_the_mean_size": 31.4, "mean_absolute_difference_in_changes_between_members_as_percent_of_their_mean_size": 10.2}}}, {"quantity": "Ehrlich–Schwoebel barrier, by exchange, in eV", "methods_and_checks": ["Plane-wave PAW in the DFT code. Sites and paths were searched on a learned potential that was corrected to each member's first method, and were converged in every semilocal one, while any hybrid's values are single points. The steps lie only four to six rows apart, and wider terraces weren't tried. That, the slab's thinness and its k-mesh can each move a small value by a large part of itself. An Ehrlich–Schwoebel barrier is the descent's saddle less that of the terrace's hop. Against 5 measured barriers along steps, r²SCAN+rVV10's median error is 35% (0.27 eV), and against 10 measured Ehrlich–Schwoebel barriers it is 0.15 eV (120% of their mean size), with 0.68 eV the worst. PBEsol's are 39% and 136%, and RPBE's 30% and 98%. Always guessing the median measured value would err by 18% and 0.05 eV (44%), so both miss our marks. It was noticed afterwards that one measured descent probably counts from a trap at the step's brink. Counted so, r²SCAN+rVV10's median error falls to 0.10 eV (85%), which still misses. Real steps have kinks, at which descent can be easier."], "members": [{"member": "a B step (with a triangular microfacet) of Ru(0001)", "note": "Its own record lists a doubt.", "PBEsol": 0.475, "r²SCAN+rVV10": 0.364, "RPBE": 0.46}, {"member": "an A step (with a square microfacet) of Ru(0001)", "note": "Its own record lists a doubt.", "PBEsol": 0.257, "r²SCAN+rVV10": 0.215, "RPBE": 0.256}], "agreement": {"margin": 0.02, "all methods": {"on_each_member's_sign": {"agree": 2, "disagree": 0}, "on_each_pair's_order": {"agree": 1, "disagree": 0}}, "r²SCAN+rVV10 against PBEsol": {"on_each_member's_sign": {"agree": 2, "disagree": 0}, "on_each_pair's_order": {"agree": 1, "disagree": 0}, "mean_difference": -0.0765, "mean_absolute_difference_as_percent_of_the_mean_size": 20.9, "mean_absolute_difference_in_changes_between_members_as_percent_of_their_mean_size": 31.7}, "RPBE against PBEsol": {"on_each_member's_sign": {"agree": 2, "disagree": 0}, "on_each_pair's_order": {"agree": 1, "disagree": 0}, "mean_difference": -0.008, "mean_absolute_difference_as_percent_of_the_mean_size": 2.2, "mean_absolute_difference_in_changes_between_members_as_percent_of_their_mean_size": 6.4}}}, {"quantity": "energy at the step's foot, from the terrace, in eV", "methods_and_checks": ["Plane-wave PAW in the DFT code. Sites and paths were searched on a learned potential that was corrected to each member's first method, and were converged in every semilocal one, while any hybrid's values are single points. The steps lie only four to six rows apart, and wider terraces weren't tried. That, the slab's thinness and its k-mesh can each move a small value by a large part of itself. It is negative where the step's foot binds the adatom more strongly than the terrace does. It wasn't checked against measurements."], "members": [{"member": "a B step (with a triangular microfacet) of Ru(0001)", "note": "Its own record lists a doubt.", "PBEsol": -0.768, "r²SCAN+rVV10": -0.696, "RPBE": -0.556}, {"member": "an A step (with a square microfacet) of Ru(0001)", "note": "Its own record lists a doubt.", "PBEsol": -1.17, "r²SCAN+rVV10": -1.124, "RPBE": -0.936}], "agreement": {"margin": 0.02, "all methods": {"on_each_member's_sign": {"agree": 2, "disagree": 0}, "on_each_pair's_order": {"agree": 1, "disagree": 0}}, "r²SCAN+rVV10 against PBEsol": {"on_each_member's_sign": {"agree": 2, "disagree": 0}, "on_each_pair's_order": {"agree": 1, "disagree": 0}, "mean_difference": 0.059, "mean_absolute_difference_as_percent_of_the_mean_size": 6.1, "mean_absolute_difference_in_changes_between_members_as_percent_of_their_mean_size": 6.5}, "RPBE against PBEsol": {"on_each_member's_sign": {"agree": 2, "disagree": 0}, "on_each_pair's_order": {"agree": 1, "disagree": 0}, "mean_difference": 0.223, "mean_absolute_difference_as_percent_of_the_mean_size": 23.0, "mean_absolute_difference_in_changes_between_members_as_percent_of_their_mean_size": 5.5}}}, {"quantity": "adsorption energy at the step's foot, in eV", "methods_and_checks": ["Plane-wave PAW in the DFT code. Sites and paths were searched on a learned potential that was corrected to each member's first method, and were converged in every semilocal one, while any hybrid's values are single points. The steps lie only four to six rows apart, and wider terraces weren't tried. That, the slab's thinness and its k-mesh can each move a small value by a large part of itself. An adsorption energy is from the clean slab and the free atom, and is negative where the atom binds. Against 26 measured adsorption energies of metal atoms, nearly all on metals, r²SCAN+rVV10's median error is 26% (0.53 eV; always guessing the measured median gives 15%), and it binds too strongly in 21. That misses our mark of 10%."], "members": [{"member": "a B step (with a triangular microfacet) of Ru(0001)", "note": "Its own record lists a doubt.", "PBEsol": -6.466, "r²SCAN+rVV10": -5.578, "RPBE": -4.916}, {"member": "an A step (with a square microfacet) of Ru(0001)", "note": "Its own record lists a doubt.", "PBEsol": -6.878, "r²SCAN+rVV10": -6.024, "RPBE": -5.302}], "agreement": {"margin": 0.02, "all methods": {"on_each_member's_sign": {"agree": 2, "disagree": 0}, "on_each_pair's_order": {"agree": 1, "disagree": 0}}, "r²SCAN+rVV10 against PBEsol": {"on_each_member's_sign": {"agree": 2, "disagree": 0}, "on_each_pair's_order": {"agree": 1, "disagree": 0}, "mean_difference": 0.871, "mean_absolute_difference_as_percent_of_the_mean_size": 13.1, "mean_absolute_difference_in_changes_between_members_as_percent_of_their_mean_size": 8.3}, "RPBE against PBEsol": {"on_each_member's_sign": {"agree": 2, "disagree": 0}, "on_each_pair's_order": {"agree": 1, "disagree": 0}, "mean_difference": 1.56, "mean_absolute_difference_as_percent_of_the_mean_size": 23.4, "mean_absolute_difference_in_changes_between_members_as_percent_of_their_mean_size": 6.3}}}]}